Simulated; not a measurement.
{"formula": "TlCdCl2F", "space_group": "P2_1/m", "property": "effective masses", "method": {"name": "r²SCAN+rVV10 without spin–orbit coupling or phonons, as the bare bands' conductivity masses, averaged over each edge's carriers at 300 K", "program": "The DFT code and BoltzTraP2 26.3.1", "known_error": "In our tests against HSE06 with spin–orbit coupling, r²SCAN's mean masses were 8% off for the electrons of 12 semiconductors and 13% off for the holes of nine, which were mostly too light."}, "notes": ["A carrier's mass is the harmonic mean over directions.", "The distance to the next band is the least at one k-point, among the states within 0.1 eV of the edge.", "Spin–orbit coupling on its heavy atoms can change the masses markedly.", "Coordinates of k are in the reciprocal axes of the conventional cell.", "The remaining notes are on the crystal's structure and ground state.", "Without spin–orbit coupling, the gap in r²SCAN+rVV10 of a halide of Tl or Pb is typically about 10% too narrow."], "structure": {"cell": {"a": 7.788, "b": 3.897, "c": 8.353, "beta": 107.53}, "sites": [["Tl", "2e", 0.1281, 0.25, 0.3394], ["Cd", "2e", 0.3598, 0.25, 0.8078], ["Cl", "2e", 0.5845, 0.25, 0.3728], ["Cl", "2e", 0.7055, 0.25, -0.0047], ["F", "2e", 0.0815, 0.25, 0.6435]], "relaxed_in": "r²SCAN+rVV10", "starting_structure": "a calculated one from the Alexandria database"}, "values": {"electron_mass_mₑ": 0.69, "electron_masses_by_direction_mₑ": {"at 5° from [101]": 0.47, "along b": 0.48, "along [10−1]": 5.2}, "electron_mass_within_layers_mₑ": 0.48, "electron_density_of_states_mass_mₑ": 1.4, "effective_density_of_conduction_states_at_300_K_per_cm3": 4.4e+19, "conduction_bottom_at": "near k = (0.41, 0, 0.16)", "distance_to_the_next_conduction_band_eV": 0.46, "hole_mass_mₑ": 2.5, "hole_masses_by_direction_mₑ": {"at 6° from a": 1.5, "along b": 2.5, "at 6° from the normal to the ab plane": 8.2}, "hole_mass_within_layers_mₑ": 2.7, "hole_density_of_states_mass_mₑ": 6.3, "effective_density_of_valence_states_at_300_K_per_cm3": 4e+20, "valence_top_at": "near k = (0.01, 0.4, −0.07)", "distance_to_the_next_valence_band_eV": 0.0}, "ground_state": {"method": "r²SCAN+rVV10", "program": "dft", "energy_above_hull_meV_per_atom": 42, "magnetic_order": "none"}, "run_times": {"this_property": ["r²SCAN+rVV10 single point with band energies, 5 runs (10 atoms, 36 k-points): from 6 s (bands at 72 k-points) to 13 s (bands at 320 k-points) on 16 vCPUs, summing to 46 s.", "r²SCAN+rVV10 single point with band energies, 2 runs (10 atoms, 36 k-points): 8 s (bands at 14 k-points) and 8 s (bands at 2 k-points) on 4 vCPUs (Intel Xeon).", "BoltzTraP2, band interpolation and Boltzmann transport (10 atoms, 4 bands, 587 irreducible k-points): 26 s on 4 vCPUs (Intel Xeon).", "Together these used 15 vCPU-minutes."]}}